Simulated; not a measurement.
{"formula": "CdO", "space_group": "P6_3mc", "property": "band gap under pressure", "method": {"name": "r²SCAN, from cells of slightly less and more volume with the shape and atoms relaxed, at 0 K", "program": "dft", "known_error": "In our tests of r²SCAN on nine mostly stiff crystals without moments, the gap's dE/d ln V was on average 1.0 eV from the measured one and its dE/dP 7 meV per GPa, though a soft crystal's error per GPa can be many times that."}, "notes": ["The remaining notes are on the crystal's structure and ground state.", "The gap of an oxide of Zn, Cd, In or tetravalent Sn in r²SCAN is often half the real one."], "caution": "Some of these results are doubtful; see the notes after them.", "values": {"gap_slope_with_pressure_meV_per_GPa": 5.9, "gap_slope_with_log_volume_eV": -0.54, "least_direct_gap_slope_with_log_volume_eV": -0.54, "hydrostatic_bulk_modulus_GPa": 91.5}, "measured": ["Measured on CdO (Fm-3m): bulk modulus 150 GPa (powder, high-pressure X-ray diffraction).", "Measured on CdO (Fm-3m): bulk modulus 140 GPa.", "Measured on CdO (monteponite, Fm-3m): bulk modulus 148 GPa (298 K, isothermal, K' fixed at 4)."], "structure": {"cell": {"a": 3.652, "c": 5.626}, "sites": [["Cd", "2b", "1/3", "2/3", 0], ["O", "2b", "1/3", "2/3", 0.3947]], "relaxed_in": "r²SCAN", "starting_structure": "a calculated one from the Open Quantum Materials Database"}, "ground_state": {"method": "r²SCAN", "program": "dft", "energy_above_hull_meV_per_atom": 78, "band_gap_eV": 0.18, "magnetic_order": "none"}, "notes_on_the_results": {"notes": ["With 1% less and more volume (steps of 0.01 in ln V), and the shape and atoms relaxed, the pressure changes by +0.89 and −0.94 GPa, which is a bulk modulus of 91.5 GPa. Each 1% of volume changes a by −0.01% and c by 1.02%.", "The r²SCAN gap changes by +5 meV when squeezed and by −6 meV when stretched, so dE/d ln V is −0.54 eV and dE/dP is 5.9 meV per GPa.", "The gap stays direct, so the least direct gap has nearly the same slope.", "A slope of under 1 eV in the volume is within the method's error, so even its sign is unsure.", "The remaining notes are on the crystal's structure and ground state.", "The crystal's relaxation began in space group Cmc2_1 with 4 atoms in the primitive cell, and ended within 0.03 Å of the higher symmetry of space group P6_3mc.", "Started from a learned potential's guess instead, DFT relaxes the crystal into another form, with space group P6_3/mmc and 15.32 Å³ per atom, which is 30 meV per atom lower.", "The crystal lies 78 meV per atom above another structure of this formula, a measured one (COD 9006671) in space group Fm-3m."]}, "run_times": {"this_property": ["r²SCAN relaxation in a fixed cell, 8 runs (4 atoms, 600 k-points): from 10 s (1 step) to 22 s (4 steps) on 4 vCPUs (AMD EPYC), summing to 2.1 min.", "r²SCAN single point with band energies, 2 runs (4 atoms, bands at 292 k-points): 14 s (384 k-points) and 16 s (400 k-points) on 4 vCPUs (AMD EPYC).", "Together these used 10 vCPU-minutes."]}}